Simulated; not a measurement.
{"formula": "Zr10Al6O", "space_group": "P-31m", "property": "Bader charges", "method": {"name": "r²SCAN, with Bader's analysis of the density", "program": "our DFT code", "known_error": "In our tests on over 100 crystals, our DFT code's and VASP's mean charges of an element differed by 0.01 e in the median, and by about 0.3 e at most, in perchlorates, where our DFT code's match a calculation with all the electrons."}, "notes": ["Sites are numbered by element in the order of the structure's list, and are given only where an element's atoms differ by 0.05 e or more.", "A Bader charge is not an oxidation state: in a salt it's usually smaller, and in an alloy it also counts how the atoms share the space.", "Our own script averages the atoms' charges, and gives any maximum of the density on a bond between two like atoms of a non-metal or metalloid to those atoms.", "Electrons between the atoms, as in an electride, count as an atom's unless the density has a maximum there."], "caution": "The crystal's structure or ground state is in some doubt; see the notes after the results.", "values": {"mean_charges_e": {"Zr": 0.95, "Al": -1.34, "O": -1.48}, "charges_of_unlike_sites_e": {"Zr1": 0.77, "Zr2": 0.72, "Zr3": 1.09}, "mean_basin_volumes_Å3": {"Zr": 17.7, "Al": 23.4, "O": 11.5}}, "structure": {"cell": {"a": 8.261, "c": 5.577}, "sites": [["Zr", "2c", "1/3", "2/3", 0], ["Zr", "2d", "1/3", "2/3", 0.5], ["Zr", "6k", 0.2329, 0, 0.2461], ["Al", "6k", 0.3987, 0, 0.746], ["O", "1a", 0, 0, 0]], "relaxed_in": "r²SCAN", "starting_structure": "a calculated one from the Materials Project"}, "ground_state": {"method": "r²SCAN", "program": "our DFT code", "energy_above_hull_meV_per_atom": 42, "magnetic_order": "antiferromagnetic"}, "notes_on_the_results": {"notes": ["The remaining notes are on the crystal's structure and ground state.", "Another structure of this formula, one from the Materials Project in space group P-3m1, lies 12 meV per atom below the crystal.", "DFT often gives a metal weak moments that the real one lacks, so this one's may not be real."]}, "run_times": {"this_property": ["Our DFT code, r²SCAN single point with Bader charges (34 atoms, 180 k-points, spin-polarised): 84 s on 16 vCPUs (AMD EPYC)."]}}